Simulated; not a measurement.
{"material": "amorphous Ta₀.₉Ti₀.₁O₂.₄₅ on GaN", "family": "amorphous insulators on GaN and silicon carbide", "design": {"channel": "GaN", "host": "Ta", "guest": "Ti", "share": 0.1, "nitrogen": 0}, "what": "one periodic stack of amorphous Ta₀.₉Ti₀.₁O₂.₄₅ and GaN(0001), with two interfaces", "formula": "Ga120Ta26Ti3H18N120O80", "method": "Quenched from the melt with the learned potential PET-MAD, and partly relaxed in r²SCAN with the channel's inner planes held. The barriers use this stack's line-up, HSE06 edges for the channel, and dielectric-dependent PBE0 edges for the vibrating glass. The channel is two mirrored halves, whose backs are capped with hydrogen and face each other across a gap.", "check_against_measurements": {"summary": "Barriers for holes were compared with 18 photoemission values from three groups, mostly of simple oxides on GaN. A change of insulator within one group's values was 0.63 eV off, against 1.03 eV for predicting no change, but among the metal oxides alone it was hardly better than predicting no change. Barriers for electrons failed the same check (1.6 eV off, no better than no change), and oxynitrides, the interface's own dipole and the other properties are unchecked.", "properties": {"barrier for holes": {"bar": "missed, with an error in a change of 0.63 eV, where 0.5 was allowed and predicting no change gives 1.03", "least_change_taken_as_resolved": "0.65 eV"}}, "failed": {"barrier for electrons": "an error in a change of 1.63 eV, against a bar of 0.50 and 1.60 for predicting no change"}}, "known_limit": "Against 12 measured cases on GaN and SiC, ten of this method's conduction edges were within about 0.8 eV, as often high as low. MgO's was about 3 eV too low, and that of an oxide of Al and Ti 1.5 eV too high. So a change in the barrier for electrons between insulators was no better than predicting none.", "caveats": ["By our own rule, a cell is partly crystallised if its cations' strongest Bragg peak is over half a perfect crystal's. Glassy ones have 0.15 to 0.4 of it, and some lie between.", "The hybrid's gaps of these glasses can miss those of real films by about 2 eV either way. Silica's is 9.9 eV against a measured 8.9 (Afanas'ev and Stesmans, 2000), and MgO's barriers on GaN are 2.3 eV for holes and 0.1 for electrons, against a measured 1.2 and 2.8 (Supardan and colleagues, 2019)."], "against_photoemission": "This very pair wasn't compared. In the check's Ta₂O₅ on GaN, the insulator's conduction edge over the channel's valence edge is 0.78 eV above one group's measured value, and the barrier for holes is 0.44 eV above one group's measured value. This design may miss by another amount.", "quench_ps": 14.1, "partly_crystallised": false, "strongest_bragg_peak_of_the_cations": 0.26, "barriers_ev": {"electrons": 0.985, "holes": 1.339}, "r2scan_gap_at_one_k_point_ev": 2.269, "largest_force_left_ev_angstrom": 0.105, "structure_from_learned_potential": {"lattice_angstrom": [[9.567, 5.524, 0.0], [-9.567, 5.524, 0.0], [0.0, 0.0, 45.138]], "sites_fractional": [["Ga", 0.9951, 0.5059, 0.6194], ["Ga", 0.1592, 0.8375, 0.6228], ["Ga", 0.9943, 0.0016, 0.6204], ["Ga", 0.161, 0.3385, 0.622], ["Ga", 0.3279, 0.6701, 0.6201], ["Ga", 0.3302, 0.1697, 0.6234], ["Ga", 0.4957, 0.5004, 0.6209], ["Ga", 0.6612, 0.834, 0.621], ["Ga", 0.4938, 0.0051, 0.6231], ["Ga", 0.6722, 0.3385, 0.6231], ["Ga", 0.8305, 0.6699, 0.6185], ["Ga", 0.8254, 0.1652, 0.6233], ["N", 0.165, 0.674, 0.6066], ["N", 0.3269, 0.0023, 0.608], ["N", 0.1642, 0.1719, 0.6088], ["N", 0.3296, 0.502, 0.6069], ["N", 0.4965, 0.8385, 0.6082], ["N", 0.5012, 0.3355, 0.6091], ["N", 0.6605, 0.6681, 0.607], ["N", 0.8258, 0.0007, 0.6068], ["N", 0.6621, 0.1677, 0.6081], ["N", 0.8295, 0.5028, 0.6055], ["N", 0.9967, 0.8382, 0.6059], ["N", 0.9908, 0.3329, 0.6079], ["Ga", 0.1667, 0.6684, 0.5638], ["Ga", 0.3323, 1.0, 0.5648], ["Ga", 0.1669, 0.1675, 0.5648], ["Ga", 0.3327, 0.5, 0.5639], ["Ga", 0.4998, 0.8348, 0.5645], ["Ga", 0.5007, 0.3332, 0.565], ["Ga", 0.6658, 0.667, 0.5638], ["Ga", 0.8322, 0.0003, 0.564], ["Ga", 0.6663, 0.1667, 0.5649], ["Ga", 0.8324, 0.4995, 0.5633], ["Ga", 0.0005, 0.8342, 0.5635], ["Ga", 0.9982, 0.3324, 0.5645], ["N", 0.0, 0.5, 0.5499], ["N", 0.1667, 0.8333, 0.5499], ["N", 0.0, 0.0, 0.5499], ["N", 0.1667, 0.3333, 0.5499], ["N", 0.3333, 0.6667, 0.5499], ["N", 0.3333, 0.1667, 0.5499], ["N", 0.5, 0.5, 0.5499], ["N", 0.6667, 0.8333, 0.5499], ["N", 0.5, 0.0, 0.5499], ["N", 0.6667, 0.3333, 0.5499], ["N", 0.8333, 0.6667, 0.5499], ["N", 0.8333, 0.1667, 0.5499], ["Ga", 0.0, 0.5, 0.5065], ["Ga", 0.1667, 0.8333, 0.5065], ["Ga", 0.0, 0.0, 0.5065], ["Ga", 0.1667, 0.3333, 0.5065], ["Ga", 0.3333, 0.6667, 0.5065], ["Ga", 0.3333, 0.1667, 0.5065], ["Ga", 0.5, 0.5, 0.5065], ["Ga", 0.6667, 0.8333, 0.5065], ["Ga", 0.5, 0.0, 0.5065], ["Ga", 0.6667, 0.3333, 0.5065], ["Ga", 0.8333, 0.6667, 0.5065], ["Ga", 0.8333, 0.1667, 0.5065], ["N", 0.1667, 0.6667, 0.4923], ["N", 0.3333, 1.0, 0.4923], ["N", 0.1667, 0.1667, 0.4923], ["N", 0.3333, 0.5, 0.4923], ["N", 0.5, 0.8333, 0.4923], ["N", 0.5, 0.3333, 0.4923], ["N", 0.6667, 0.6667, 0.4923], ["N", 0.8333, 1.0, 0.4923], ["N", 0.6667, 0.1667, 0.4923], ["N", 0.8333, 0.5, 0.4923], ["N", 0.0, 0.8333, 0.4923], ["N", 1.0, 0.3333, 0.4923], ["Ga", 0.1667, 0.6667, 0.449], ["Ga", 0.3333, 1.0, 0.449], ["Ga", 0.1667, 0.1667, 0.449], ["Ga", 0.3333, 0.5, 0.449], ["Ga", 0.5, 0.8333, 0.449], ["Ga", 0.5, 0.3333, 0.449], ["Ga", 0.6667, 0.6667, 0.449], ["Ga", 0.8333, 1.0, 0.449], ["Ga", 0.6667, 0.1667, 0.449], ["Ga", 0.8333, 0.5, 0.449], ["Ga", 0.0, 0.8333, 0.449], ["Ga", 1.0, 0.3333, 0.449], ["N", 0.0, 0.5, 0.4348], ["N", 0.1667, 0.8333, 0.4348], ["N", 0.0, 0.0, 0.4348], ["N", 0.1667, 0.3333, 0.4348], ["N", 0.3333, 0.6667, 0.4348], ["N", 0.3333, 0.1667, 0.4348], ["N", 0.5, 0.5, 0.4348], ["N", 0.6667, 0.8333, 0.4348], ["N", 0.5, 0.0, 0.4348], ["N", 0.6667, 0.3333, 0.4348], ["N", 0.8333, 0.6667, 0.4348], ["N", 0.8333, 0.1667, 0.4348], ["Ga", 0.0, 0.5, 0.3914], ["Ga", 0.1667, 0.8333, 0.3914], ["Ga", 0.0, 0.0, 0.3914], ["Ga", 0.1667, 0.3333, 0.3914], ["Ga", 0.3333, 0.6667, 0.3914], ["Ga", 0.3333, 0.1667, 0.3914], ["Ga", 0.5, 0.5, 0.3914], ["Ga", 0.6667, 0.8333, 0.3914], ["Ga", 0.5, 0.0, 0.3914], ["Ga", 0.6667, 0.3333, 0.3914], ["Ga", 0.8333, 0.6667, 0.3914], ["Ga", 0.8333, 0.1667, 0.3914], ["N", 0.1667, 0.6667, 0.3773], ["N", 0.3333, 1.0, 0.3773], ["N", 0.1667, 0.1667, 0.3773], ["N", 0.3333, 0.5, 0.3773], ["N", 0.5, 0.8333, 0.3773], ["N", 0.5, 0.3333, 0.3773], ["N", 0.6667, 0.6667, 0.3773], ["N", 0.8333, 1.0, 0.3773], ["N", 0.6667, 0.1667, 0.3773], ["N", 0.8333, 0.5, 0.3773], ["N", 0.0, 0.8333, 0.3773], ["N", 1.0, 0.3333, 0.3773], ["H", 0.3333, 1.0, 0.3547], ["H", 0.1667, 0.1667, 0.3547], ["H", 0.3333, 0.5, 0.3547], ["H", 0.5, 0.8333, 0.3547], ["H", 0.6667, 0.6667, 0.3547], ["H", 0.6667, 0.1667, 0.3547], ["H", 0.8333, 0.5, 0.3547], ["H", 0.0, 0.8333, 0.3547], ["H", 1.0, 0.3333, 0.3547], ["Ga", 0.0013, 0.4966, 0.9997], ["Ga", 0.1681, 0.8342, 0.0044], ["Ga", 0.0052, 0.0045, 0.9984], ["Ga", 0.1699, 0.3333, 0.002], ["Ga", 0.3291, 0.666, 0.9998], ["Ga", 0.3351, 0.1645, 0.002], ["Ga", 0.5, 0.4982, 0.0013], ["Ga", 0.6697, 0.8308, 0.9975], ["Ga", 0.5021, 0.0005, 0.0036], ["Ga", 0.6681, 0.3303, 0.0004], ["Ga", 0.8383, 0.666, 0.9985], ["Ga", 0.8341, 0.1662, 0.0011], ["N", 0.1633, 0.663, 0.0154], ["N", 0.3355, 0.0004, 0.0169], ["N", 0.1699, 0.1672, 0.0148], ["N", 0.3362, 0.5034, 0.0146], ["N", 0.5016, 0.8296, 0.013], ["N", 0.5032, 0.3337, 0.0146], ["N", 0.6701, 0.665, 0.013], ["N", 0.8346, 0.998, 0.0129], ["N", 0.67, 0.1676, 0.0161], ["N", 0.8349, 0.498, 0.0134], ["N", 0.9993, 0.8359, 0.0139], ["N", 0.002, 0.3317, 0.015], ["Ga", 0.1661, 0.6652, 0.0581], ["Ga", 0.3339, 0.0006, 0.059], ["Ga", 0.1667, 0.1663, 0.0578], ["Ga", 0.3339, 0.5008, 0.0577], ["Ga", 0.5006, 0.832, 0.057], ["Ga", 0.5009, 0.3335, 0.0577], ["Ga", 0.6677, 0.6669, 0.0567], ["Ga", 0.8334, 0.9994, 0.0567], ["Ga", 0.6677, 0.1676, 0.0584], ["Ga", 0.8338, 0.4999, 0.057], ["Ga", 0.999, 0.8338, 0.0573], ["Ga", 0.0001, 0.3334, 0.0578], ["N", 0.0, 0.5, 0.0717], ["N", 0.1667, 0.8333, 0.0717], ["N", 0.0, 0.0, 0.0717], ["N", 0.1667, 0.3333, 0.0717], ["N", 0.3333, 0.6667, 0.0717], ["N", 0.3333, 0.1667, 0.0717], ["N", 0.5, 0.5, 0.0717], ["N", 0.6667, 0.8333, 0.0717], ["N", 0.5, 0.0, 0.0717], ["N", 0.6667, 0.3333, 0.0717], ["N", 0.8333, 0.6667, 0.0717], ["N", 0.8333, 0.1667, 0.0717], ["Ga", 0.0, 0.5, 0.1151], ["Ga", 0.1667, 0.8333, 0.1151], ["Ga", 0.0, 0.0, 0.1151], ["Ga", 0.1667, 0.3333, 0.1151], ["Ga", 0.3333, 0.6667, 0.1151], ["Ga", 0.3333, 0.1667, 0.1151], ["Ga", 0.5, 0.5, 0.1151], ["Ga", 0.6667, 0.8333, 0.1151], ["Ga", 0.5, 0.0, 0.1151], ["Ga", 0.6667, 0.3333, 0.1151], ["Ga", 0.8333, 0.6667, 0.1151], ["Ga", 0.8333, 0.1667, 0.1151], ["N", 0.1667, 0.6667, 0.1293], ["N", 0.3333, 1.0, 0.1293], ["N", 0.1667, 0.1667, 0.1293], ["N", 0.3333, 0.5, 0.1293], ["N", 0.5, 0.8333, 0.1293], ["N", 0.5, 0.3333, 0.1293], ["N", 0.6667, 0.6667, 0.1293], ["N", 0.8333, 1.0, 0.1293], ["N", 0.6667, 0.1667, 0.1293], ["N", 0.8333, 0.5, 0.1293], ["N", 0.0, 0.8333, 0.1293], ["N", 1.0, 0.3333, 0.1293], ["Ga", 0.1667, 0.6667, 0.1726], ["Ga", 0.3333, 1.0, 0.1726], ["Ga", 0.1667, 0.1667, 0.1726], ["Ga", 0.3333, 0.5, 0.1726], ["Ga", 0.5, 0.8333, 0.1726], ["Ga", 0.5, 0.3333, 0.1726], ["Ga", 0.6667, 0.6667, 0.1726], ["Ga", 0.8333, 1.0, 0.1726], ["Ga", 0.6667, 0.1667, 0.1726], ["Ga", 0.8333, 0.5, 0.1726], ["Ga", 0.0, 0.8333, 0.1726], ["Ga", 1.0, 0.3333, 0.1726], ["N", 0.0, 0.5, 0.1868], ["N", 0.1667, 0.8333, 0.1868], ["N", 0.0, 0.0, 0.1868], ["N", 0.1667, 0.3333, 0.1868], ["N", 0.3333, 0.6667, 0.1868], ["N", 0.3333, 0.1667, 0.1868], ["N", 0.5, 0.5, 0.1868], ["N", 0.6667, 0.8333, 0.1868], ["N", 0.5, 0.0, 0.1868], ["N", 0.6667, 0.3333, 0.1868], ["N", 0.8333, 0.6667, 0.1868], ["N", 0.8333, 0.1667, 0.1868], ["Ga", 0.0, 0.5, 0.2302], ["Ga", 0.1667, 0.8333, 0.2302], ["Ga", 0.0, 0.0, 0.2302], ["Ga", 0.1667, 0.3333, 0.2302], ["Ga", 0.3333, 0.6667, 0.2302], ["Ga", 0.3333, 0.1667, 0.2302], ["Ga", 0.5, 0.5, 0.2302], ["Ga", 0.6667, 0.8333, 0.2302], ["Ga", 0.5, 0.0, 0.2302], ["Ga", 0.6667, 0.3333, 0.2302], ["Ga", 0.8333, 0.6667, 0.2302], ["Ga", 0.8333, 0.1667, 0.2302], ["N", 0.1667, 0.6667, 0.2443], ["N", 0.3333, 1.0, 0.2443], ["N", 0.1667, 0.1667, 0.2443], ["N", 0.3333, 0.5, 0.2443], ["N", 0.5, 0.8333, 0.2443], ["N", 0.5, 0.3333, 0.2443], ["N", 0.6667, 0.6667, 0.2443], ["N", 0.8333, 1.0, 0.2443], ["N", 0.6667, 0.1667, 0.2443], ["N", 0.8333, 0.5, 0.2443], ["N", 0.0, 0.8333, 0.2443], ["N", 1.0, 0.3333, 0.2443], ["H", 0.3333, 1.0, 0.2669], ["H", 0.1667, 0.1667, 0.2669], ["H", 0.3333, 0.5, 0.2669], ["H", 0.5, 0.8333, 0.2669], ["H", 0.6667, 0.6667, 0.2669], ["H", 0.6667, 0.1667, 0.2669], ["H", 0.8333, 0.5, 0.2669], ["H", 0.0, 0.8333, 0.2669], ["H", 1.0, 0.3333, 0.2669], ["O", 0.1433, 0.6134, 0.7597], ["O", 0.8526, 0.2184, 0.787], ["Ta", 0.3583, 0.6129, 0.8731], ["Ta", 0.1257, 0.5063, 0.6847], ["O", 0.8821, 0.0327, 0.8272], ["Ta", 0.3198, 0.1485, 0.8637], ["O", 0.2023, 0.8487, 0.965], ["O", 0.1226, 0.6783, 0.7051], ["O", 0.62, 0.9124, 0.7874], ["O", 0.4232, 0.5434, 0.8453], ["O", 0.9609, 0.3736, 0.7046], ["Ta", 0.0752, 0.5019, 0.8223], ["O", 0.2343, 0.6347, 0.9082], ["O", 0.736, 0.3531, 0.6614], ["O", 0.3341, 0.9538, 0.7174], ["O", 0.6827, 0.8135, 0.957], ["O", 0.1469, 0.3809, 0.661], ["O", 0.2359, 0.0076, 0.836], ["O", 0.2951, 0.4376, 0.9062], ["Ta", 0.8107, 0.746, 0.8442], ["O", 0.4583, 0.0966, 0.8691], ["O", 0.6774, 0.6025, 0.915], ["O", 0.1334, 0.6975, 0.8243], ["O", 0.4572, 0.616, 0.7734], ["O", 0.0471, 0.8249, 0.7319], ["Ta", 0.4746, 0.6508, 0.6831], ["O", 0.9742, 0.3157, 0.8435], ["Ta", 0.5551, 0.0012, 0.8805], ["Ta", 0.1591, 0.4671, 0.9345], ["Ti", 0.0451, 0.0283, 0.9198], ["O", 0.4789, 0.4787, 0.9602], ["O", 0.1996, 0.359, 0.7466], ["O", 0.8697, 0.6656, 0.8718], ["Ta", 0.816, 0.9864, 0.6852], ["O", 0.8395, 0.5523, 0.7082], ["O", 0.5869, 0.2327, 0.7077], ["O", 0.3516, 0.3138, 0.7905], ["Ta", 0.4802, 0.4683, 0.9205], ["Ta", 0.2796, 0.5554, 0.7574], ["O", 0.3644, 0.1651, 0.9619], ["O", 0.7773, 0.8289, 0.7614], ["O", 0.5009, 0.662, 0.9069], ["Ti", 0.4966, 0.4385, 0.816], ["O", 0.4747, 0.0259, 0.6631], ["Ta", 0.9705, 0.7297, 0.6873], ["Ta", 0.7834, 0.3689, 0.7018], ["O", 0.3921, 0.7744, 0.7461], ["O", 0.2093, 0.0774, 0.8996], ["Ta", 0.6917, 0.8074, 0.9154], ["O", 0.2939, 0.5592, 0.7111], ["Ta", 0.4166, 0.1094, 0.6914], ["O", 0.0052, 0.4715, 0.9584], ["O", 0.3288, 0.6686, 0.6618], ["O", 0.0226, 0.5563, 0.6588], ["Ta", 0.731, 0.071, 0.8093], ["Ta", 0.2137, 0.7949, 0.7395], ["Ta", 0.7395, 0.3312, 0.7867], ["O", 0.5612, 0.6665, 0.7195], ["Ti", 0.1378, 0.8542, 0.8123], ["O", 0.6428, 0.9441, 0.9103], ["Ta", 0.9408, 0.921, 0.7401], ["O", 0.8308, 0.1871, 0.961], ["O", 0.2167, 0.8852, 0.7766], ["O", 0.6614, 0.1799, 0.9103], ["O", 0.6627, 0.6137, 0.824], ["O", 0.3367, 0.1964, 0.7262], ["O", 0.6971, 0.0718, 0.8531], ["O", 0.4841, 0.516, 0.6623], ["O", 0.3939, 0.9598, 0.9156], ["O", 0.799, 0.1218, 0.6643], ["O", 0.4401, 0.8135, 0.867], ["Ta", 0.2501, 0.7909, 0.9315], ["O", 0.6664, 0.9353, 0.7198], ["O", 0.0424, 0.0461, 0.9586], ["O", 0.8396, 0.4698, 0.914], ["O", 0.8645, 0.8253, 0.7025], ["O", 0.6389, 0.8172, 0.6647], ["O", 0.7658, 0.3464, 0.7469], ["O", 0.9621, 0.8276, 0.8166], ["O", 0.1841, 0.3573, 0.9616], ["O", 0.4728, 0.3008, 0.9108], ["O", 0.9509, 0.9953, 0.6596], ["O", 0.8352, 0.6664, 0.6584], ["O", 0.0835, 0.7577, 0.9135], ["Ta", 0.4965, 0.1539, 0.9391], ["Ta", 0.9936, 0.1662, 0.8553], ["O", 0.6176, 0.3994, 0.7952], ["O", 0.9646, 0.1033, 0.8953], ["O", 0.0885, 0.0557, 0.7662], ["O", 0.6164, 0.156, 0.8065], ["Ta", 0.829, 0.3043, 0.9318], ["Ta", 0.8821, 0.6525, 0.9175], ["Ta", 0.5867, 0.8058, 0.7502], ["O", 0.6653, 0.3106, 0.9585], ["O", 0.895, 0.4658, 0.8087], ["O", 0.941, 0.0702, 0.7193], ["O", 0.1789, 0.5408, 0.858], ["O", 0.7382, 0.8235, 0.871], ["Ta", 0.2492, 0.2272, 0.7566], ["O", 0.8933, 0.85, 0.9169], ["O", 0.5152, 0.0317, 0.9641], ["O", 0.8709, 0.66, 0.9588], ["O", 0.1919, 0.4778, 0.7974], ["O", 0.1739, 0.2071, 0.8515], ["O", 0.3391, 0.1792, 0.6639], ["O", 0.9976, 0.3428, 0.9119], ["O", 0.2867, 0.6556, 0.9592], ["O", 0.4549, 0.3239, 0.8473], ["O", 0.1211, 0.8486, 0.6625]]}, "structure_after_r2scan": {"lattice_angstrom": [[9.567, 5.524, 0.0], [-9.567, 5.524, 0.0], [0.0, 0.0, 45.138]], "sites_fractional": [["Ga", 0.9964, 0.5035, 0.6196], ["Ga", 0.161, 0.8353, 0.6226], ["Ga", 0.9956, 0.9998, 0.6202], ["Ga", 0.1623, 0.3363, 0.6216], ["Ga", 0.3295, 0.668, 0.6205], ["Ga", 0.3307, 0.1665, 0.6231], ["Ga", 0.4968, 0.4982, 0.6204], ["Ga", 0.6628, 0.832, 0.621], ["Ga", 0.495, 0.0028, 0.6226], ["Ga", 0.6745, 0.336, 0.6229], ["Ga", 0.8325, 0.6678, 0.6189], ["Ga", 0.8264, 0.1626, 0.6236], ["N", 0.1666, 0.6719, 0.6067], ["N", 0.328, 0.0, 0.6077], ["N", 0.1652, 0.17, 0.6085], ["N", 0.3309, 0.5004, 0.6068], ["N", 0.4979, 0.8362, 0.6082], ["N", 0.5025, 0.333, 0.6092], ["N", 0.6628, 0.6664, 0.6071], ["N", 0.8269, 0.9989, 0.6068], ["N", 0.6639, 0.1655, 0.608], ["N", 0.8313, 0.5011, 0.6056], ["N", 0.9983, 0.8362, 0.606], ["N", 0.9918, 0.3308, 0.608], ["Ga", 0.167, 0.6682, 0.5639], ["Ga", 0.3324, 0.9997, 0.5647], ["Ga", 0.167, 0.1674, 0.5647], ["Ga", 0.3328, 0.5, 0.5639], ["Ga", 0.4999, 0.8344, 0.5645], ["Ga", 0.5009, 0.3328, 0.565], ["Ga", 0.6663, 0.667, 0.5638], ["Ga", 0.8323, 0.0003, 0.564], ["Ga", 0.6667, 0.1665, 0.5648], ["Ga", 0.8327, 0.4995, 0.5633], ["Ga", 0.0006, 0.8339, 0.5636], ["Ga", 0.9982, 0.3322, 0.5645], ["N", 0.0, 0.5, 0.5499], ["N", 0.1667, 0.8333, 0.5499], ["N", 0.0, 0.0, 0.5499], ["N", 0.1667, 0.3333, 0.5499], ["N", 0.3333, 0.6667, 0.5499], ["N", 0.3333, 0.1667, 0.5499], ["N", 0.5, 0.5, 0.5499], ["N", 0.6667, 0.8333, 0.5499], ["N", 0.5, 0.0, 0.5499], ["N", 0.6667, 0.3333, 0.5499], ["N", 0.8333, 0.6667, 0.5499], ["N", 0.8333, 0.1667, 0.5499], ["Ga", 0.0, 0.5, 0.5065], ["Ga", 0.1667, 0.8333, 0.5065], ["Ga", 0.0, 0.0, 0.5065], ["Ga", 0.1667, 0.3333, 0.5065], ["Ga", 0.3333, 0.6667, 0.5065], ["Ga", 0.3333, 0.1667, 0.5065], ["Ga", 0.5, 0.5, 0.5065], ["Ga", 0.6667, 0.8333, 0.5065], ["Ga", 0.5, 0.0, 0.5065], ["Ga", 0.6667, 0.3333, 0.5065], ["Ga", 0.8333, 0.6667, 0.5065], ["Ga", 0.8333, 0.1667, 0.5065], ["N", 0.1667, 0.6667, 0.4923], ["N", 0.3333, 1.0, 0.4923], ["N", 0.1667, 0.1667, 0.4923], ["N", 0.3333, 0.5, 0.4923], ["N", 0.5, 0.8333, 0.4923], ["N", 0.5, 0.3333, 0.4923], ["N", 0.6667, 0.6667, 0.4923], ["N", 0.8333, 1.0, 0.4923], ["N", 0.6667, 0.1667, 0.4923], ["N", 0.8333, 0.5, 0.4923], ["N", 0.0, 0.8333, 0.4923], ["N", 1.0, 0.3333, 0.4923], ["Ga", 0.1667, 0.6667, 0.449], ["Ga", 0.3333, 1.0, 0.449], ["Ga", 0.1667, 0.1667, 0.449], ["Ga", 0.3333, 0.5, 0.449], ["Ga", 0.5, 0.8333, 0.449], ["Ga", 0.5, 0.3333, 0.449], ["Ga", 0.6667, 0.6667, 0.449], ["Ga", 0.8333, 1.0, 0.449], ["Ga", 0.6667, 0.1667, 0.449], ["Ga", 0.8333, 0.5, 0.449], ["Ga", 0.0, 0.8333, 0.449], ["Ga", 1.0, 0.3333, 0.449], ["N", 0.0, 0.5, 0.4348], ["N", 0.1667, 0.8333, 0.4348], ["N", 0.0, 0.0, 0.4348], ["N", 0.1667, 0.3333, 0.4348], ["N", 0.3333, 0.6667, 0.4348], ["N", 0.3333, 0.1667, 0.4348], ["N", 0.5, 0.5, 0.4348], ["N", 0.6667, 0.8333, 0.4348], ["N", 0.5, 0.0, 0.4348], ["N", 0.6667, 0.3333, 0.4348], ["N", 0.8333, 0.6667, 0.4348], ["N", 0.8333, 0.1667, 0.4348], ["Ga", 0.0, 0.5, 0.3914], ["Ga", 0.1667, 0.8333, 0.3914], ["Ga", 0.0, 0.0, 0.3914], ["Ga", 0.1667, 0.3333, 0.3914], ["Ga", 0.3333, 0.6667, 0.3914], ["Ga", 0.3333, 0.1667, 0.3914], ["Ga", 0.5, 0.5, 0.3914], ["Ga", 0.6667, 0.8333, 0.3914], ["Ga", 0.5, 0.0, 0.3914], ["Ga", 0.6667, 0.3333, 0.3914], ["Ga", 0.8333, 0.6667, 0.3914], ["Ga", 0.8333, 0.1667, 0.3914], ["N", 0.1667, 0.6667, 0.3773], ["N", 0.3333, 1.0, 0.3773], ["N", 0.1667, 0.1667, 0.3773], ["N", 0.3333, 0.5, 0.3773], ["N", 0.5, 0.8333, 0.3773], ["N", 0.5, 0.3333, 0.3773], ["N", 0.6667, 0.6667, 0.3773], ["N", 0.8333, 1.0, 0.3773], ["N", 0.6667, 0.1667, 0.3773], ["N", 0.8333, 0.5, 0.3773], ["N", 0.0, 0.8333, 0.3773], ["N", 1.0, 0.3333, 0.3773], ["H", 0.3333, 1.0, 0.3547], ["H", 0.1667, 0.1667, 0.3547], ["H", 0.3333, 0.5, 0.3547], ["H", 0.5, 0.8333, 0.3547], ["H", 0.6667, 0.6667, 0.3547], ["H", 0.6667, 0.1667, 0.3547], ["H", 0.8333, 0.5, 0.3547], ["H", 0.0, 0.8333, 0.3547], ["H", 1.0, 0.3333, 0.3547], ["Ga", 0.0027, 0.4966, 0.9993], ["Ga", 0.1692, 0.8341, 0.0036], ["Ga", 0.0061, 0.0042, 0.9985], ["Ga", 0.1711, 0.3333, 0.0015], ["Ga", 0.3304, 0.666, 0.9996], ["Ga", 0.3365, 0.1646, 0.0014], ["Ga", 0.5016, 0.4983, 0.0009], ["Ga", 0.6713, 0.8303, 0.9974], ["Ga", 0.5031, 0.0005, 0.0031], ["Ga", 0.669, 0.3304, 0.0001], ["Ga", 0.8395, 0.6658, 0.9974], ["Ga", 0.8352, 0.1661, 0.0007], ["N", 0.1645, 0.6631, 0.0151], ["N", 0.3364, 0.0003, 0.0165], ["N", 0.1716, 0.1676, 0.0146], ["N", 0.3375, 0.5033, 0.0144], ["N", 0.503, 0.8299, 0.0128], ["N", 0.5043, 0.3334, 0.0144], ["N", 0.6718, 0.6644, 0.0128], ["N", 0.8358, 0.9982, 0.0128], ["N", 0.671, 0.1677, 0.0157], ["N", 0.8362, 0.4981, 0.013], ["N", 0.0002, 0.835, 0.0135], ["N", 0.0034, 0.3321, 0.0147], ["Ga", 0.1661, 0.6653, 0.0579], ["Ga", 0.3339, 0.0006, 0.0587], ["Ga", 0.167, 0.1665, 0.0576], ["Ga", 0.334, 0.5008, 0.0575], ["Ga", 0.5006, 0.8321, 0.0569], ["Ga", 0.5009, 0.3334, 0.0576], ["Ga", 0.668, 0.6667, 0.0566], ["Ga", 0.8335, 0.9995, 0.0567], ["Ga", 0.6677, 0.1676, 0.0582], ["Ga", 0.8339, 0.5001, 0.0567], ["Ga", 0.9989, 0.8335, 0.0571], ["Ga", 0.0003, 0.3335, 0.0576], ["N", 0.0, 0.5, 0.0717], ["N", 0.1667, 0.8333, 0.0717], ["N", 0.0, 0.0, 0.0717], ["N", 0.1667, 0.3333, 0.0717], ["N", 0.3333, 0.6667, 0.0717], ["N", 0.3333, 0.1667, 0.0717], ["N", 0.5, 0.5, 0.0717], ["N", 0.6667, 0.8333, 0.0717], ["N", 0.5, 0.0, 0.0717], ["N", 0.6667, 0.3333, 0.0717], ["N", 0.8333, 0.6667, 0.0717], ["N", 0.8333, 0.1667, 0.0717], ["Ga", 0.0, 0.5, 0.1151], ["Ga", 0.1667, 0.8333, 0.1151], ["Ga", 0.0, 0.0, 0.1151], ["Ga", 0.1667, 0.3333, 0.1151], ["Ga", 0.3333, 0.6667, 0.1151], ["Ga", 0.3333, 0.1667, 0.1151], ["Ga", 0.5, 0.5, 0.1151], ["Ga", 0.6667, 0.8333, 0.1151], ["Ga", 0.5, 0.0, 0.1151], ["Ga", 0.6667, 0.3333, 0.1151], ["Ga", 0.8333, 0.6667, 0.1151], ["Ga", 0.8333, 0.1667, 0.1151], ["N", 0.1667, 0.6667, 0.1293], ["N", 0.3333, 1.0, 0.1293], ["N", 0.1667, 0.1667, 0.1293], ["N", 0.3333, 0.5, 0.1293], ["N", 0.5, 0.8333, 0.1293], ["N", 0.5, 0.3333, 0.1293], ["N", 0.6667, 0.6667, 0.1293], ["N", 0.8333, 1.0, 0.1293], ["N", 0.6667, 0.1667, 0.1293], ["N", 0.8333, 0.5, 0.1293], ["N", 0.0, 0.8333, 0.1293], ["N", 1.0, 0.3333, 0.1293], ["Ga", 0.1667, 0.6667, 0.1726], ["Ga", 0.3333, 1.0, 0.1726], ["Ga", 0.1667, 0.1667, 0.1726], ["Ga", 0.3333, 0.5, 0.1726], ["Ga", 0.5, 0.8333, 0.1726], ["Ga", 0.5, 0.3333, 0.1726], ["Ga", 0.6667, 0.6667, 0.1726], ["Ga", 0.8333, 1.0, 0.1726], ["Ga", 0.6667, 0.1667, 0.1726], ["Ga", 0.8333, 0.5, 0.1726], ["Ga", 0.0, 0.8333, 0.1726], ["Ga", 1.0, 0.3333, 0.1726], ["N", 0.0, 0.5, 0.1868], ["N", 0.1667, 0.8333, 0.1868], ["N", 0.0, 0.0, 0.1868], ["N", 0.1667, 0.3333, 0.1868], ["N", 0.3333, 0.6667, 0.1868], ["N", 0.3333, 0.1667, 0.1868], ["N", 0.5, 0.5, 0.1868], ["N", 0.6667, 0.8333, 0.1868], ["N", 0.5, 0.0, 0.1868], ["N", 0.6667, 0.3333, 0.1868], ["N", 0.8333, 0.6667, 0.1868], ["N", 0.8333, 0.1667, 0.1868], ["Ga", 0.0, 0.5, 0.2302], ["Ga", 0.1667, 0.8333, 0.2302], ["Ga", 0.0, 0.0, 0.2302], ["Ga", 0.1667, 0.3333, 0.2302], ["Ga", 0.3333, 0.6667, 0.2302], ["Ga", 0.3333, 0.1667, 0.2302], ["Ga", 0.5, 0.5, 0.2302], ["Ga", 0.6667, 0.8333, 0.2302], ["Ga", 0.5, 0.0, 0.2302], ["Ga", 0.6667, 0.3333, 0.2302], ["Ga", 0.8333, 0.6667, 0.2302], ["Ga", 0.8333, 0.1667, 0.2302], ["N", 0.1667, 0.6667, 0.2443], ["N", 0.3333, 1.0, 0.2443], ["N", 0.1667, 0.1667, 0.2443], ["N", 0.3333, 0.5, 0.2443], ["N", 0.5, 0.8333, 0.2443], ["N", 0.5, 0.3333, 0.2443], ["N", 0.6667, 0.6667, 0.2443], ["N", 0.8333, 1.0, 0.2443], ["N", 0.6667, 0.1667, 0.2443], ["N", 0.8333, 0.5, 0.2443], ["N", 0.0, 0.8333, 0.2443], ["N", 1.0, 0.3333, 0.2443], ["H", 0.3333, 1.0, 0.2669], ["H", 0.1667, 0.1667, 0.2669], ["H", 0.3333, 0.5, 0.2669], ["H", 0.5, 0.8333, 0.2669], ["H", 0.6667, 0.6667, 0.2669], ["H", 0.6667, 0.1667, 0.2669], ["H", 0.8333, 0.5, 0.2669], ["H", 0.0, 0.8333, 0.2669], ["H", 1.0, 0.3333, 0.2669], ["O", 0.1539, 0.6039, 0.7595], ["O", 0.8506, 0.1896, 0.7862], ["Ta", 0.3645, 0.61, 0.8731], ["Ta", 0.1293, 0.498, 0.6852], ["O", 0.8767, 0.9952, 0.8286], ["Ta", 0.3263, 0.142, 0.8638], ["O", 0.204, 0.849, 0.9642], ["O", 0.129, 0.67, 0.7057], ["O", 0.6195, 0.8894, 0.7884], ["O", 0.4355, 0.5449, 0.8458], ["O", 0.9632, 0.365, 0.7046], ["Ta", 0.0849, 0.4879, 0.8217], ["O", 0.2376, 0.6338, 0.9076], ["O", 0.7468, 0.3487, 0.6606], ["O", 0.349, 0.9412, 0.717], ["O", 0.6868, 0.8101, 0.9574], ["O", 0.1505, 0.3749, 0.6609], ["O", 0.2465, 0.9955, 0.8371], ["O", 0.2985, 0.4363, 0.906], ["Ta", 0.8182, 0.7607, 0.8425], ["O", 0.4718, 0.0987, 0.8681], ["O", 0.6799, 0.5997, 0.9138], ["O", 0.1427, 0.6823, 0.8233], ["O", 0.4657, 0.6006, 0.7725], ["O", 0.0614, 0.822, 0.7316], ["Ta", 0.4805, 0.6457, 0.6832], ["O", 0.9792, 0.2944, 0.8412], ["Ta", 0.5611, 0.9981, 0.8807], ["Ta", 0.1614, 0.4664, 0.9341], ["Ti", 0.0508, 0.0249, 0.9202], ["O", 0.4838, 0.4762, 0.9599], ["O", 0.2063, 0.3458, 0.7459], ["O", 0.8777, 0.6814, 0.8707], ["Ta", 0.8213, 0.9796, 0.6856], ["O", 0.8449, 0.5434, 0.7084], ["O", 0.5836, 0.2364, 0.7052], ["O", 0.3701, 0.31, 0.7896], ["Ta", 0.4834, 0.466, 0.9202], ["Ta", 0.2868, 0.5423, 0.757], ["O", 0.3676, 0.1654, 0.9613], ["O", 0.7846, 0.8165, 0.7611], ["O", 0.5022, 0.6595, 0.9076], ["Ti", 0.51, 0.4365, 0.8157], ["O", 0.4794, 0.0232, 0.6625], ["Ta", 0.979, 0.7228, 0.6878], ["Ta", 0.7853, 0.3604, 0.7014], ["O", 0.4012, 0.7617, 0.746], ["O", 0.2142, 0.0707, 0.8994], ["Ta", 0.6946, 0.805, 0.9155], ["O", 0.2995, 0.5491, 0.7109], ["Ta", 0.4145, 0.0997, 0.6911], ["O", 0.0073, 0.4724, 0.9577], ["O", 0.3343, 0.6636, 0.662], ["O", 0.0304, 0.5512, 0.6589], ["Ta", 0.7284, 0.0496, 0.8098], ["Ta", 0.2253, 0.7881, 0.74], ["Ta", 0.7423, 0.3116, 0.7864], ["O", 0.568, 0.653, 0.7191], ["Ti", 0.1476, 0.8426, 0.8129], ["O", 0.6455, 0.9424, 0.9113], ["Ta", 0.9505, 0.9131, 0.7406], ["O", 0.8333, 0.1864, 0.9606], ["O", 0.2274, 0.8777, 0.7769], ["O", 0.6653, 0.1794, 0.91], ["O", 0.6744, 0.6193, 0.8228], ["O", 0.33, 0.1729, 0.7262], ["O", 0.7073, 0.0645, 0.8538], ["O", 0.488, 0.5121, 0.6618], ["O", 0.3969, 0.9588, 0.9145], ["O", 0.8034, 0.1147, 0.6646], ["O", 0.4441, 0.8117, 0.8666], ["Ta", 0.2539, 0.7904, 0.9311], ["O", 0.6704, 0.9205, 0.7197], ["O", 0.0451, 0.0439, 0.9587], ["O", 0.8434, 0.4688, 0.9119], ["O", 0.8748, 0.8182, 0.7027], ["O", 0.6443, 0.8121, 0.6643], ["O", 0.7582, 0.3215, 0.7463], ["O", 0.9739, 0.8162, 0.815], ["O", 0.1868, 0.3569, 0.9611], ["O", 0.4733, 0.2968, 0.9098], ["O", 0.9531, 0.9868, 0.6594], ["O", 0.8453, 0.661, 0.6584], ["O", 0.0876, 0.7562, 0.9126], ["Ta", 0.4992, 0.1528, 0.9386], ["Ta", 0.9926, 0.1449, 0.8547], ["O", 0.6332, 0.3922, 0.797], ["O", 0.9717, 0.1001, 0.8955], ["O", 0.0929, 0.0482, 0.7676], ["O", 0.6157, 0.1356, 0.8056], ["Ta", 0.8324, 0.305, 0.9315], ["Ta", 0.8854, 0.6519, 0.916], ["Ta", 0.5948, 0.7897, 0.7503], ["O", 0.6674, 0.3098, 0.9579], ["O", 0.9061, 0.4448, 0.8061], ["O", 0.9462, 0.0601, 0.7196], ["O", 0.1826, 0.5218, 0.8581], ["O", 0.7333, 0.8177, 0.8719], ["Ta", 0.2557, 0.2158, 0.7574], ["O", 0.8968, 0.8492, 0.9166], ["O", 0.5147, 0.0277, 0.9634], ["O", 0.873, 0.6573, 0.9576], ["O", 0.2015, 0.4631, 0.797], ["O", 0.1715, 0.1853, 0.8494], ["O", 0.3332, 0.1655, 0.6636], ["O", 0.9998, 0.3409, 0.9116], ["O", 0.2886, 0.655, 0.9589], ["O", 0.4562, 0.319, 0.8467], ["O", 0.1289, 0.8434, 0.6629]]}, "definitions": "The barrier for holes is the channel's valence edge less the insulator's, and that for electrons is the insulator's conduction edge less the channel's. By our own rule, the glass's valence edge passes over one filled level for every 20 anions, which in oxides usually puts it 0.2 to 0.7 eV under the highest, and with nitrogen can put it further. Its conduction edge passes over up to as many empty levels that are spread over fewer than ten atoms.", "run_times": ["r²SCAN and HSE06 on the channel's crystal (4 atoms): 11 s on 16 vCPUs (Intel Xeon).", "melt, quench and vibrations of the glass with PET-MAD, 6 runs (100 atoms): 1,506 to 2,053 s each on 4 vCPUs (AMD EPYC).", "r²SCAN relaxation of the glass in the DFT code, 6 runs (100 atoms): 267 to 587 s each on 16 vCPUs (AMD EPYC, Intel Xeon).", "levels of the glass in the DFT code, once with HSE06 and twice with dielectric-dependent PBE0, 6 runs (100 atoms): 223 to 721 s each on 16 vCPUs (AMD EPYC, Intel Xeon).", "melt and quench of the insulator on the channel with PET-MAD, 10 runs (277 atoms): 678 to 1,717 s each on 16 vCPUs (AMD EPYC, Intel Xeon).", "r²SCAN relaxation of the stack in the DFT code, 10 runs (367 atoms): 344 to 980 s each on 16 vCPUs (AMD EPYC, Intel Xeon)."]}